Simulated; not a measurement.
{"material": "TeO₂ on WSe₂", "family": "stacked monolayers of unlike semiconductors", "design": {"first": "WSe2", "second": "TeO2"}, "what": "The band offsets of one monolayer on another. The barrier for an electron is the second sheet's conduction edge less the first's, and for a hole the first's valence edge less the second's. Where a sheet's two faces are of different elements, the one named last faces the other sheet. A polar sheet's free structure may be given either way up. No sheet's stability was tested. Structures are Cartesian, in Å.", "method": "Each free sheet is relaxed in r²SCAN+rVV10 within its structure type, after a rough relaxation in PBEsol. Its band edges against the vacuum are HSE06's, with r²SCAN's shift by spin–orbit coupling. A slightly strained common cell, relaxed in r²SCAN+rVV10, adds the dipole that joining makes. It stands for a twisted or incommensurate stack, on which the spacing and binding depend. The sheets' mixing of states and screening of each other are left out, as are excitons, and an alloy is one ordered cell. All is in VASP, without spin polarisation.", "check_against_measurements": {"summary": "No barrier for electrons was scored against a measurement in this family. Five between dichalcogenides of Mo, W or Pt were missed by 0.07 eV on average (Baranowski 2017, Li 2021, Catanzaro 2023, Zhao 2024, Zhang 2025). The one that was found for another sheet, from MoS₂ into BN, is converted from two measurements for holes that disagree (Xing 2020, Huberich 2026), and the calculation is 1.3 eV under their mean. The barrier for holes failed its check, mostly through doubtful measurements that it missed by up to 2.8 eV, as from WSe₂ into SnS₂ (Zribi 2019). It was 0.4 to 0.5 eV too small into BN from three dichalcogenides (Ulstrup 2019, Sushko 2020, Magorrian 2022), and 0.4 too large from MoSe₂ into PbI₂ (Xiao 2020). From WS₂ into GaS it is 0.97 eV, against 0.58 for stoichiometric GaS and 0.92 for a sulphur-poor film (Lu 2021). The least change below is a guess from those misses. No binding energy was checked.", "properties": {"barrier for electrons": {"bar": "unchecked", "least_change_taken_as_resolved": "0.6 eV"}}, "failed": {"barrier for holes": "an error in a change of 1.12 eV, against a bar of 0.35 and 1.07 for predicting no change, mostly through three doubtful measurements among nine"}}, "caution": "Some of these results are doubtful; see the notes after them.", "first": {"name": "WSe2", "formula": "WSe2", "structure_type": "trigonal prisms, like MoS₂", "edges_against_the_facing_vacuum_eV": {"r2SCAN": {"valence": -5.308, "conduction": -3.622}, "HSE06": {"valence": -5.493, "conduction": -3.472}, "HSE06_with_spin_orbit_shift": {"valence": -5.248, "conduction": -3.527}}, "edges_in_this_cell's_zone": ["K", "K"], "gap_eV": 1.72, "least_direct_gap_eV": 1.72, "vacuum_rise_from_far_to_facing_side_eV": -0.0, "before_relaxing": {"symbols": ["Se", "W", "Se"], "cell": [[3.3667, 0.0, 0.0], [-1.68335, 2.915648, 0.0], [0.0, 0.0, 17.362545]], "positions": [[-0.0, 1.943765, 7.0], [0.0, 0.0, 8.681272], [-0.0, 1.943765, 10.362545]]}, "relaxed": {"symbols": ["Se", "W", "Se"], "cell": [[3.304491, 0.0, 0.0], [-1.652245, 2.861773, 0.0], [0.0, 0.0, 17.333978]], "positions": [[-0.0, 1.907849, 7.0], [-0.0, 0.0, 8.666989], [-0.0, 1.907849, 10.333978]]}}, "second": {"name": "TeO2", "formula": "TeO2", "structure_type": "as in tellurite", "edges_against_the_facing_vacuum_eV": {"r2SCAN": {"valence": -6.157, "conduction": -3.107}, "HSE06": {"valence": -6.6, "conduction": -2.851}, "HSE06_with_spin_orbit_shift": {"valence": -6.601, "conduction": -2.936}}, "edges_in_this_cell's_zone": ["Γ", "Γ"], "gap_eV": 3.665, "least_direct_gap_eV": 3.665, "vacuum_rise_from_far_to_facing_side_eV": -0.0, "before_relaxing": {"symbols": ["Te", "Te", "O", "O", "O", "O", "O", "O", "Te", "Te", "O", "O"], "cell": [[5.464, 0.0, 0.0], [0.0, 5.607, 0.0], [0.0, 0.0, 18.18818]], "positions": [[5.324668, 4.923507, 10.516627], [0.139332, 0.683493, 7.671553], [4.715432, 4.608954, 8.769145], [4.250992, 3.285702, 11.18818], [0.748568, 0.998046, 9.419035], [3.945008, 0.482202, 11.18818], [1.518992, 5.124798, 7.0], [1.213008, 2.321298, 7.0], [2.871332, 2.120007, 10.516627], [2.592668, 3.486993, 7.671553], [1.983432, 3.801546, 9.419035], [3.480568, 1.805454, 8.769145]]}, "relaxed": {"symbols": ["Te", "Te", "O", "O", "O", "O", "O", "O", "Te", "Te", "O", "O"], "cell": [[5.192909, 0.0, 0.0], [0.0, 5.571095, 0.0], [0.0, 0.0, 17.974703]], "positions": [[5.083525, 4.874988, 10.424034], [0.109384, 0.696107, 7.550669], [4.474066, 4.613458, 8.643875], [4.180796, 3.175455, 10.974703], [0.718843, 0.957636, 9.330829], [3.608567, 0.389907, 10.974703], [1.584341, 5.181187, 7.0], [1.012113, 2.39564, 7.0], [2.705839, 2.08944, 10.424034], [2.48707, 3.481654, 7.550669], [1.877612, 3.743184, 9.330829], [3.315297, 1.827911, 8.643875]]}}, "alignment": "type I, with both carriers lowest in WSe₂", "barriers_from_first_into_second_eV": {"electron": 0.542, "hole": 1.403}, "stack": {"principal_strains": [[0.0167, -0.0065], [0.0066, -0.0159]], "spacing_A": 3.148, "rigid_binding_meV_per_A2": 16.28, "rise_of_second_sheet_by_the_dipole_eV": -0.049, "before_relaxing": {"symbols": ["Se", "W", "Se", "Se", "W", "Se", "Se", "W", "Se", "Se", "W", "Se", "Se", "W", "Se", "Se", "W", "Se", "Se", "W", "Se", "Se", "W", "Se", "Se", "W", "Se", "Se", "W", "Se", "Se", "W", "Se", "Se", "W", "Se", "Se", "W", "Se", "Se", "W", "Se", "Se", "W", "Se", "Te", "Te", "O", "O", "O", "O", "O", "O", "Te", "Te", "O", "O", "Te", "Te", "O", "O", "O", "O", "O", "O", "Te", "Te", "O", "O", "Te", "Te", "O", "O", "O", "O", "O", "O", "Te", "Te", "O", "O", "Te", "Te", "O", "O", "O", "O", "O", "O", "Te", "Te", "O", "O", "Te", "Te", "O", "O", "O", "O", "O", "O", "Te", "Te", "O", "O"], "cell": [[11.850272, 0.0, 0.0], [-0.573886, 12.091559, 0.0], [0.0, 0.0, 24.296681]], "positions": [[4.004908, 9.941949, 7.0], [2.624445, 11.285455, 8.666989], [4.004908, 9.941949, 10.333978], [7.203239, 9.135845, 7.0], [5.822777, 10.479351, 8.666989], [7.203239, 9.135845, 10.333978], [10.401571, 8.329741, 7.0], [9.021108, 9.673248, 8.666989], [10.401571, 8.329741, 10.333978], [1.749631, 7.523637, 7.0], [0.369168, 8.867144, 8.666989], [1.749631, 7.523637, 10.333978], [4.947962, 6.717533, 7.0], [3.5675, 8.06104, 8.666989], [4.947962, 6.717533, 10.333978], [8.146294, 5.911429, 7.0], [6.765831, 7.254936, 8.666989], [8.146294, 5.911429, 10.333978], [11.344625, 5.105325, 7.0], [9.964163, 6.448832, 8.666989], [11.344625, 5.105325, 10.333978], [2.692685, 4.299221, 7.0], [1.312223, 5.642728, 8.666989], [2.692685, 4.299221, 10.333978], [5.891017, 3.493117, 7.0], [4.510554, 4.836624, 8.666989], [5.891017, 3.493117, 10.333978], [9.089348, 2.687013, 7.0], [7.708886, 4.03052, 8.666989], [9.089348, 2.687013, 10.333978], [0.437408, 1.880909, 7.0], [10.907217, 3.224416, 8.666989], [0.437408, 1.880909, 10.333978], [3.63574, 1.074805, 7.0], [2.255277, 2.418312, 8.666989], [3.63574, 1.074805, 10.333978], [6.834071, 0.268701, 7.0], [5.453609, 1.612208, 8.666989], [6.834071, 0.268701, 10.333978], [9.458516, 11.554157, 7.0], [8.65194, 0.806104, 8.666989], [9.458516, 11.554157, 10.333978], [0.806576, 10.748053, 7.0], [0.0, 0.0, 8.666989], [0.806576, 10.748053, 10.333978], [4.707939, 3.243586, 13.872647], [7.188446, 9.187973, 16.746012], [5.128749, 3.754459, 15.652806], [4.718958, 5.139456, 13.321978], [6.767636, 8.677101, 14.965852], [3.928838, 7.824253, 13.321978], [7.967547, 4.607308, 17.296681], [7.177428, 7.292103, 17.296681], [5.525943, 6.769175, 13.872647], [6.370442, 5.662385, 16.746012], [7.035323, 5.719156, 14.965852], [4.861062, 6.712404, 15.652806], [6.733662, 10.498522, 13.872647], [9.788055, 4.351349, 16.746012], [7.154472, 11.009395, 15.652806], [7.318567, 0.302832, 13.321978], [9.367245, 3.840477, 14.965852], [6.528447, 2.987629, 13.321978], [9.99327, 11.862244, 17.296681], [9.777036, 2.45548, 17.296681], [8.125552, 1.932552, 13.872647], [8.970051, 0.825761, 16.746012], [9.634932, 0.882532, 14.965852], [7.460671, 1.87578, 15.652806], [11.93288, 0.825275, 13.872647], [2.563115, 6.769661, 16.746012], [0.503418, 1.336148, 15.652806], [11.943898, 2.721144, 13.321978], [2.142304, 6.258789, 14.965852], [11.153779, 5.405941, 13.321978], [3.342216, 2.188996, 17.296681], [2.552096, 4.873791, 17.296681], [0.900612, 4.350863, 13.872647], [1.745111, 3.244073, 16.746012], [2.409992, 3.300844, 14.965852], [0.235731, 4.294092, 15.652806], [2.108331, 8.08021, 13.872647], [5.162723, 1.933037, 16.746012], [2.52914, 8.591083, 15.652806], [2.119349, 9.97608, 13.321978], [4.741913, 1.422165, 14.965852], [1.903116, 0.569317, 13.321978], [5.367939, 9.443932, 17.296681], [4.577819, 12.128727, 17.296681], [2.926334, 11.605799, 13.872647], [3.770833, 10.499009, 16.746012], [4.435714, 10.555779, 14.965852], [2.261453, 11.549028, 15.652806], [9.333271, 5.661898, 13.872647], [-0.036494, 11.606285, 16.746012], [9.75408, 6.172771, 15.652806], [9.344289, 7.557768, 13.321978], [11.392967, 11.095413, 14.965852], [8.55417, 10.242565, 13.321978], [0.742607, 7.02562, 17.296681], [-0.047513, 9.710415, 17.296681], [10.151274, 9.187487, 13.872647], [10.995773, 8.080697, 16.746012], [11.660655, 8.137467, 14.965852], [9.486394, 9.130716, 15.652806]]}, "relaxed": {"symbols": ["Se", "W", "Se", "Se", "W", "Se", "Se", "W", "Se", "Se", "W", "Se", "Se", "W", "Se", "Se", "W", "Se", "Se", "W", "Se", "Se", "W", "Se", "Se", "W", "Se", "Se", "W", "Se", "Se", "W", "Se", "Se", "W", "Se", "Se", "W", "Se", "Se", "W", "Se", "Se", "W", "Se", "Te", "Te", "O", "O", "O", "O", "O", "O", "Te", "Te", "O", "O", "Te", "Te", "O", "O", "O", "O", "O", "O", "Te", "Te", "O", "O", "Te", "Te", "O", "O", "O", "O", "O", "O", "Te", "Te", "O", "O", "Te", "Te", "O", "O", "O", "O", "O", "O", "Te", "Te", "O", "O", "Te", "Te", "O", "O", "O", "O", "O", "O", "Te", "Te", "O", "O"], "cell": [[11.850272, 0.0, 0.0], [-0.573886, 12.091559, 0.0], [0.0, 0.0, 24.470925]], "positions": [[4.000103, 9.942668, 7.012562], [2.629058, 11.287447, 8.678254], [4.007123, 9.941688, 10.340685], [7.203539, 9.135919, 7.0115], [5.827466, 10.481524, 8.668869], [7.198085, 9.133324, 10.336461], [10.398514, 8.329559, 7.014972], [9.025624, 9.677513, 8.677595], [10.403872, 8.329276, 10.33218], [1.749316, 7.524496, 7.01115], [0.375825, 8.872956, 8.670919], [1.746683, 7.520838, 10.329059], [4.945579, 6.721067, 7.006832], [3.574542, 8.065941, 8.673334], [4.946089, 6.713868, 10.325905], [8.145452, 5.911485, 7.009923], [6.771281, 7.258673, 8.668999], [8.139473, 5.90805, 10.331689], [11.341047, 5.105608, 7.004821], [9.971032, 6.449274, 8.672783], [11.345214, 5.095571, 10.323253], [2.687648, 4.295829, 7.005845], [1.316771, 5.642602, 8.666677], [2.691205, 4.29688, 10.331963], [5.887456, 3.49544, 7.0], [4.514315, 4.839314, 8.663498], [5.881374, 3.494203, 10.320277], [9.084745, 2.684148, 7.007056], [7.710811, 4.032473, 8.666774], [9.087981, 2.686329, 10.328475], [0.436772, 1.878294, 7.004108], [10.913507, 3.224595, 8.663443], [0.433884, 1.874648, 10.321477], [3.630437, 1.068424, 7.009572], [2.260341, 2.4186, 8.668489], [3.638455, 1.079789, 10.333065], [6.832411, 0.265556, 7.002958], [5.458544, 1.615987, 8.660109], [6.824737, 0.269941, 10.321525], [9.453289, 11.548678, 7.009188], [8.655709, 0.806216, 8.668234], [9.457023, 11.558525, 10.336217], [0.808359, 10.746163, 7.009068], [-0.569286, 12.091486, 8.664047], [0.79729, 10.750286, 10.336643], [4.710269, 3.235385, 14.013304], [7.189304, 9.192089, 16.906902], [5.099588, 3.770897, 15.795759], [4.712294, 5.14972, 13.45514], [6.793887, 8.657102, 15.123802], [3.916444, 7.842962, 13.470112], [7.968756, 4.588973, 17.45464], [7.182326, 7.278667, 17.462478], [5.526181, 6.787128, 14.019928], [6.366645, 5.64675, 16.891738], [7.028596, 5.6985, 15.110034], [4.866878, 6.732481, 15.801622], [6.729237, 10.489937, 14.018444], [9.785501, 4.354769, 16.91605], [7.125234, 11.019881, 15.802309], [7.319058, 0.315522, 13.490164], [9.395634, 3.819096, 15.134173], [6.533706, 3.002063, 13.491274], [10.005036, 11.843736, 17.454938], [9.784511, 2.440627, 17.470925], [8.141144, 1.949102, 14.045301], [8.971189, 0.806404, 16.904934], [9.632947, 0.855719, 15.123882], [7.473742, 1.895482, 15.823714], [0.080317, 0.823711, 14.012257], [2.564767, 6.770747, 16.909856], [0.476624, 1.352479, 15.794246], [0.073515, 2.746992, 13.479897], [2.171108, 6.237453, 15.127607], [11.151534, 5.447651, 13.516598], [3.351746, 2.17145, 17.451646], [2.561723, 4.859411, 17.468107], [0.904162, 4.376697, 14.038686], [1.745535, 3.226652, 16.896447], [2.40514, 3.281085, 15.113742], [0.248711, 4.316237, 15.821819], [2.100571, 8.076967, 14.020701], [5.165754, 1.936556, 16.905693], [2.5038, 8.608234, 15.80144], [2.112105, 9.989579, 13.46048], [4.771215, 1.402986, 15.122139], [1.896951, 0.590784, 13.465529], [5.372308, 9.426342, 17.44938], [5.158972, 0.024534, 17.462288], [2.933396, 11.623521, 14.021248], [3.770126, 10.483545, 16.891767], [4.431747, 10.534479, 15.109922], [2.270635, 11.572778, 15.800929], [9.324003, 5.656498, 14.028795], [-0.033113, 11.610096, 16.902026], [9.715725, 6.189253, 15.812051], [9.319746, 7.567848, 13.472342], [-0.430717, 11.078462, 15.118812], [8.547898, 10.259006, 13.474782], [0.749756, 7.009551, 17.454743], [-0.04011, 9.699222, 17.46306], [10.151162, 9.201724, 14.027147], [10.99399, 8.065418, 16.898209], [-0.198213, 8.114783, 15.117778], [9.49296, 9.153715, 15.809528]]}}, "notes_on_the_results": {"warnings": ["One barrier is too near zero for this method to settle the type of alignment."]}, "run_times": ["r²SCAN+rVV10 relaxation of a free sheet in VASP, on 10×10 k-points (3 atoms): 314 s on 16 vCPUs (Intel Xeon).", "r²SCAN and HSE06 bands of a free sheet in VASP, on 18×18 k-points (3 atoms): 209 s on 16 vCPUs (Intel Xeon).", "r²SCAN bands of a free sheet with spin–orbit coupling in VASP, on 36×36 k-points (3 atoms): 575 s on 16 vCPUs (AMD EPYC).", "r²SCAN+rVV10 relaxation of a free sheet in VASP, on 6×6 k-points (12 atoms): 1,991 s on 16 vCPUs (AMD EPYC).", "r²SCAN and HSE06 bands of a free sheet in VASP, on 10×8 k-points (12 atoms): 600 s on 60 vCPUs (AMD EPYC).", "r²SCAN bands of a free sheet with spin–orbit coupling in VASP, on 10×8 k-points (12 atoms): 339 s on 60 vCPUs (AMD EPYC).", "r²SCAN+rVV10 search for the stack's spacing in VASP, on 2×2 k-points (105 atoms): 2,395 s on 60 vCPUs (Intel Xeon).", "r²SCAN+rVV10 relaxation of the stack in VASP, on 2×2 k-points, 2 runs (105 atoms): 1,076 to 2,541 s each on 60 vCPUs (AMD EPYC, Intel Xeon).", "r²SCAN+rVV10 energy and dipole of the stack in VASP, on 2×2 k-points (105 atoms): 1,385 s on 60 vCPUs (AMD EPYC).", "r²SCAN+rVV10 energy and dipole of the stack's lower sheet in VASP, on 2×2 k-points (45 atoms): 429 s on 60 vCPUs (AMD EPYC).", "r²SCAN+rVV10 energy and dipole of the stack's upper sheet in VASP, on 2×2 k-points (60 atoms): 331 s on 60 vCPUs (AMD EPYC)."]}